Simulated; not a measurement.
{"title": "SiHCl₃(g) → SiHCl₂* + Cl*, at whichever two nearby dimer atoms give the lowest path (bare Si and bare Si) on Si(001)-2×1, strained by +3.0% in its plane", "sort": "dissociative adsorption", "process": "epitaxy on Si from the vapour, or its doping, pretreatment or contamination", "equation": "SiHCl₃(g) → SiHCl₂* + Cl*", "surface": "Si(001)-2×1, strained by +3.0% in its plane: rows of dimers, eight to a cell. It is clean. The site is whichever two nearby dimer atoms give the lowest path (Si and Si), which are bare. In the equation, * marks a group on the surface.", "molecules": ["trichlorosilane"], "series": [{"series": "dissociative adsorption, as the strain changes (reaction: SiHCl₃(g) → SiHCl₂* + Cl*; crystal: Si; face: (001)-2×1; cover of the other sites: none; at whichever two nearby dimer atoms give the lowest path (bare Si and bare Si))", "what_changes": "the strain", "here": "strained by +3.0% in its plane"}, {"series": "dissociative adsorption, as the reaction changes (crystal: Si; face: (001)-2×1; cover of the other sites: none; strain: strained by +3.0% in its plane; at whichever two nearby dimer atoms give the lowest path (bare Si and bare Si))", "what_changes": "the reaction", "here": "SiHCl₃(g) → SiHCl₂* + Cl*"}], "method": {"slab": "The slab has 7 atomic layers, and was built, before its strain, at the bulk's r²SCAN+rVV10 lattice constants. Its lowest two layers are held, as is the underside's ending of H. The top's reconstruction and cover were chosen, and weren't tested against others. For this record DFT relaxed all but the 64 held atoms of the slab's 144 (Si₁₁₂H₃₂), in a periodic cell of 15.84 by 15.84 Å at 90° (2.51 nm²) that is 27.5 Å high.", "dft": "Plane-wave PAW DFT in our DFT code, with a cutoff of 510 eV (around which the plane waves fade out), the single k-point (0.25, 0.25), Gaussian smearing of 0.02 eV and a dipole correction. Each gas is one molecule in a box, at the same cutoff. Structures were converged on r²SCAN+rVV10's own forces, to 0.03 eV/Å unless a doubt says otherwise, by our optimiser, in which a learned potential only chooses the next point. Each energy is then a single point with a search for lower electronic states, magnetic ones included. The values in HSE06-D3(BJ), rev-vdW-DF2 and RPBE are such single points on r²SCAN+rVV10's structures, and not those methods' own minima or saddles. RPBE has no dispersion term, so can put a state that dispersion binds, as it does a large adsorbed molecule, far too high.", "search": "Paths were searched with the potential PET-MAD (PET-MAD-S 1.6, learned from r²SCAN without spin), with D3(BJ) added. From 10 choices of reacting atoms it relaxed 112 poses with the bonds half made, tried to climb from 16 of them to saddles, and drove the bonds from 10 other starts, and found 5 paths, repeats included. The choices were of these sorts: the two halves go to the two atoms of one dimer; the two halves go to neighbouring atoms of two dimers in one row; the two halves go to facing atoms of two dimer rows; the two halves go to opposite ends of two neighbouring dimers. 3 of the lowest paths were then tried in DFT. The record gives one that runs downhill from the gas if there is one, and otherwise the lowest, preferring those without side reactions. Each saddle has a negative curvature in DFT, and was followed down on both sides. A lower path, or another reaction altogether, may exist. Any barrier between the gas and the path's start wasn't searched for in DFT.", "zero_point_terms": "They are harmonic, from the vibrations of 11 atoms at and around the reacting bonds, with all the others held. Each is for r²SCAN+rVV10's own states, and needn't suit a method whose value is between others.", "warnings": "The optimiser's points go through the program's interface for dynamics, which can warn of a trajectory's energy whenever the search jumps to an unrelated structure. A real change of electronic state at a given structure shows against its single point, and is then listed as a doubt."}, "known_errors": ["This sort of step missed our check against measurements. Against 3 measured activation energies of hydrides' and HCl's sticking on Si(001) and Ge(001), with zero-point terms added and the lowest of our mechanisms for each, r²SCAN+rVV10 was off by 0.33 eV on average (98% of their mean size), and too low in each. On the same structures the error was 0.26 eV (77%) in HSE06-D3(BJ), 0.21 eV (62%) in rev-vdW-DF2, 0.19 eV (57%) in RPBE. An apparent activation energy of sticking is only a rough measure of the saddle's energy from the gas.", "In 94 random steps of this kind, a second search with two to four times the tries found a path more than 0.1 eV lower, or one with no barrier, in 6, where barriers averaged 1.0 eV. Six slower ones hadn't ended, and neither search can find a mechanism that wasn't among its routes.", "On our structures, mostly of non-metals, VASP's single points repeated 133 of r²SCAN+rVV10's barriers to 0.008 eV on average (1% of their mean size), and 159 reaction energies to 0.012 eV (1%). A finer k-mesh moved such values by under 0.01 eV on average (under 1%), and by 0.17 eV at most.", "Energies are electronic ones, extrapolated to no smearing, with no zero-point, thermal or entropy terms and no spin–orbit coupling. They hold for this slab and coverage, and the slab's size wasn't varied for this case."], "doubts": ["Some of these results are doubtful; see the notes after them."], "reacting_bonds": {"site_and_mechanism": "the two halves go to the two atoms of one dimer", "bonds_to_form": ["Si145–Si12", "Cl146–Si11"], "bonds_to_break": ["Si145–Cl146"]}, "outcome": "One saddle was found on the path.", "values": [{"quantity": "barrier", "definition": "The energy of the saddle less that of the path's start.", "eV": {"r²SCAN+rVV10": 0.13, "HSE06-D3(BJ)": 0.09, "rev-vdW-DF2": 0.13, "RPBE": 0.17}, "agreement": "The slab's 3 methods with dispersion span 0.04 eV, or 31% of r²SCAN+rVV10's value.", "zero_point_term_to_add_eV": {"r²SCAN+rVV10": -0.01}}, {"quantity": "saddle's energy from the gas", "definition": "The energy of the saddle less that of the reactants apart. It's negative where the saddle lies below the gas's level.", "eV": {"r²SCAN+rVV10": -0.26, "HSE06-D3(BJ)": -0.43, "rev-vdW-DF2": -0.25, "RPBE": 0.33}, "agreement": "The slab's 3 methods with dispersion agree on the sign, and span 0.18 eV, or 69% of r²SCAN+rVV10's value. RPBE, without dispersion, has the opposite sign to r²SCAN+rVV10.", "zero_point_term_to_add_eV": {"r²SCAN+rVV10": 0.0}}, {"quantity": "reverse barrier", "definition": "The energy of the saddle less that of the path's end.", "eV": {"r²SCAN+rVV10": 2.23, "HSE06-D3(BJ)": 2.24, "rev-vdW-DF2": 2.08, "RPBE": 1.93}, "agreement": "The slab's 3 methods with dispersion span 0.16 eV, or 7% of r²SCAN+rVV10's value.", "zero_point_term_to_add_eV": {"r²SCAN+rVV10": -0.03}}, {"quantity": "largest rise", "definition": "Each method's own largest rise from one state to a later one, between the reactants and the products, among the states that it calculated. In r²SCAN+rVV10 it's from the path's start to the saddle.", "eV": {"r²SCAN+rVV10": 0.13, "HSE06-D3(BJ)": 0.09, "rev-vdW-DF2": 0.13, "RPBE": 0.33}, "agreement": "The slab's 3 methods with dispersion span 0.04 eV, or 31% of r²SCAN+rVV10's value.", "zero_point_term_to_add_eV": {"r²SCAN+rVV10": -0.01}}, {"quantity": "adsorption energy", "definition": "The energy of the path's start less that of the reactants apart. It's negative where the gas binds, before it reacts. Only places near the reacting sites were searched.", "eV": {"r²SCAN+rVV10": -0.39, "HSE06-D3(BJ)": -0.52, "rev-vdW-DF2": -0.38, "RPBE": 0.16}, "agreement": "The slab's 3 methods with dispersion agree on the sign, and span 0.14 eV, or 36% of r²SCAN+rVV10's value. RPBE, without dispersion, has the opposite sign to r²SCAN+rVV10.", "zero_point_term_to_add_eV": {"r²SCAN+rVV10": 0.01}}, {"quantity": "reaction energy", "definition": "The energy of the path's end less that of the reactants apart. It's negative where the step releases energy. The product is the minimum in which this path ends, and may not be the lowest.", "eV": {"r²SCAN+rVV10": -2.49, "HSE06-D3(BJ)": -2.67, "rev-vdW-DF2": -2.33, "RPBE": -1.6}, "agreement": "The slab's 3 methods with dispersion agree on the sign, and span 0.34 eV, or 14% of r²SCAN+rVV10's value. RPBE, without dispersion, has the same sign as r²SCAN+rVV10.", "zero_point_term_to_add_eV": {"r²SCAN+rVV10": 0.03}}], "rate_constants": {"about": "log₁₀ of rates in s⁻¹ over one saddle at one site, by harmonic transition-state theory. Each takes its method's energies, and r²SCAN+rVV10's quantum vibrations of the atoms that the zero-point terms cover, with those under 50 cm⁻¹ raised to that. The spread is that of the methods with dispersion. It isn't the whole error, since tunnelling, other paths, anharmonic motion and the other atoms' entropy are left out. None is given where a barrier is too low for the theory, or from a molecule that the method binds by under 3kT. They haven't been checked against measurements, and aren't rates of growth or etching.", "tables": [{"of": "From the gas over the saddle. It's for a free site and an ideal gas at 1 Torr, and holds while adsorbed molecules mostly desorb again. None is given where they would mostly fill the site.", "rates": [{"celsius": 400, "log10_per_second": {"r²SCAN+rVV10": 2.4, "HSE06-D3(BJ)": 3.6, "rev-vdW-DF2": 2.3, "RPBE": -2.1}, "spread_in_decades": 1.3}, {"celsius": 600, "log10_per_second": {"r²SCAN+rVV10": 2.1, "HSE06-D3(BJ)": 3.1, "rev-vdW-DF2": 2.1, "RPBE": -1.3}, "spread_in_decades": 1.0}, {"celsius": 800, "log10_per_second": {"r²SCAN+rVV10": 2.0, "HSE06-D3(BJ)": 2.8, "rev-vdW-DF2": 2.0, "RPBE": -0.8}, "spread_in_decades": 0.8}, {"celsius": 1000, "log10_per_second": {"r²SCAN+rVV10": 2.0, "HSE06-D3(BJ)": 2.6, "rev-vdW-DF2": 1.9, "RPBE": -0.4}, "spread_in_decades": 0.7}]}, {"of": "From the path's start over the saddle. The molecule can desorb instead, so this doesn't rank gases by how readily they react.", "rates": [{"celsius": 400, "log10_per_second": {"r²SCAN+rVV10": 11.0, "HSE06-D3(BJ)": 11.3, "rev-vdW-DF2": 11.0, "RPBE": null}, "spread_in_decades": 0.3}, {"celsius": 600, "log10_per_second": {"r²SCAN+rVV10": 11.2, "HSE06-D3(BJ)": 11.4, "rev-vdW-DF2": 11.2, "RPBE": null}, "spread_in_decades": 0.2}, {"celsius": 800, "log10_per_second": {"r²SCAN+rVV10": 11.3, "HSE06-D3(BJ)": 11.5, "rev-vdW-DF2": 11.3, "RPBE": null}, "spread_in_decades": 0.2}, {"celsius": 1000, "log10_per_second": {"r²SCAN+rVV10": 11.4, "HSE06-D3(BJ)": 11.6, "rev-vdW-DF2": 11.4, "RPBE": null}, "spread_in_decades": 0.2}]}, {"of": "Backwards from the path's end over the saddle.", "rates": [{"celsius": 400, "log10_per_second": {"r²SCAN+rVV10": -4.1, "HSE06-D3(BJ)": -4.2, "rev-vdW-DF2": -3.0, "RPBE": -1.9}, "spread_in_decades": 1.2}, {"celsius": 600, "log10_per_second": {"r²SCAN+rVV10": -0.3, "HSE06-D3(BJ)": -0.4, "rev-vdW-DF2": 0.6, "RPBE": 1.4}, "spread_in_decades": 1.0}, {"celsius": 800, "log10_per_second": {"r²SCAN+rVV10": 2.1, "HSE06-D3(BJ)": 2.0, "rev-vdW-DF2": 2.8, "RPBE": 3.5}, "spread_in_decades": 0.8}, {"celsius": 1000, "log10_per_second": {"r²SCAN+rVV10": 3.7, "HSE06-D3(BJ)": 3.7, "rev-vdW-DF2": 4.3, "RPBE": 4.9}, "spread_in_decades": 0.6}]}]}, "notes": ["A separate search over sites and conformers found no product of this equation alone that lies more than 0.05 eV below this path's.", "HSE06-D3(BJ)'s values are less sure, since the program warned of the path's start and the path's end (dispersion reference change)."], "states": {"about": "All of these are r²SCAN+rVV10's, unless a key names another method. An atom's number is its place in the cell, and a bonded neighbour is any atom within about 1.3 times the sum of the covalent radii, which at a saddle can be a mere contact. Energies count from the surface before the step, with any arriving gas far away. An imaginary wavenumber is from DFT's curvature along a direction that the optimiser's model gave, so its size is a lower limit. Stiff vibrations are the harmonic ones above 1300 cm⁻¹, of the atoms around the reacting bonds alone. Bader's charges are left out where their basins were doubtful, and on a slab with covalent bonds between like atoms, where their signs can mislead. Löwdin's are on another scale, and are too positive by the electrons that their orbitals miss, as their mean shows. A slab's gap and edges are those of the whole thin slab at its k-points, surface states and underside included, so they aren't the material's own. Those points omit Γ, so they can overstate even the slab's gap, and serve only to compare states. Where a molecule has no bound empty level, its LUMO is a state of its box. The dipole is the whole cell's, and is positive where its positive end is on top.", "in_order": [{"state": "the surface before the step", "is": "a minimum", "bonded_neighbours_Å": {"Si11": "Si12 2.32, Si23 2.37, Si27 2.37", "Si12": "Si11 2.32, Si28 2.39, Si24 2.39"}, "loewdin_charges_e": {"Si11": 0.21, "Si12": -0.12, "mean of all atoms": 0.04}, "gap_eV": {"r²SCAN+rVV10": 0.28, "HSE06-D3(BJ)": 0.64}, "band_edges_from_the_vacuum_eV": {"r²SCAN+rVV10": {"highest_filled": -5.19, "lowest_empty": -4.91}, "HSE06-D3(BJ)": {"highest_filled": -5.35, "lowest_empty": -4.71}}, "dipole_e_Å": -0.34}, {"state": "the arriving gas", "is": "a molecule of SiHCl₃", "lengths_Å": {"Si145–Cl146": 2.03}, "stiff_vibrations_per_cm": [2303], "bonded_neighbours_Å": {"Si145": "H149 1.47, Cl148 2.03, Cl146 2.03, Cl147 2.03", "Cl146": "Si145 2.03"}, "loewdin_charges_e": {"Si145": 1.09, "Cl146": -0.22, "mean of all atoms": 0.07}, "homo_lumo_gap_eV": {"r²SCAN+rVV10": 7.45, "HSE06-D3(BJ)": 8.21}}, {"state": "the path's start", "is": "a minimum", "energy_eV": -0.39, "lengths_Å": {"Si145–Si12": 3.85, "Cl146–Si11": 2.64, "Si145–Cl146": 2.09}, "stiff_vibrations_per_cm": [2317], "bonded_neighbours_Å": {"Si11": "Si27 2.38, Si23 2.38, Si12 2.39, Cl146 2.64", "Si12": "Si11 2.39, Si24 2.41, Si28 2.41", "Si145": "H149 1.46, Cl148 2.02, Cl147 2.02, Cl146 2.09", "Cl146": "Si145 2.09, Si11 2.64"}, "loewdin_charges_e": {"Si11": 0.24, "Si12": -0.19, "Si145": 1.06, "Cl146": -0.12, "mean of all atoms": 0.04}, "gap_eV": {"r²SCAN+rVV10": 0.31, "HSE06-D3(BJ)": 0.67}, "dipole_e_Å": -0.03}, {"state": "the saddle", "is": "a saddle", "energy_eV": -0.26, "lengths_Å": {"Si145–Si12": 3.06, "Cl146–Si11": 2.39, "Si145–Cl146": 2.17}, "angles_deg": {"Cl146–Si145–Si12": 81, "Si145–Cl146–Si11": 103}, "imaginary_wavenumber_per_cm": 82, "stiff_vibrations_per_cm": [2267], "bonded_neighbours_Å": {"Si11": "Si27 2.38, Si23 2.38, Si12 2.38, Cl146 2.39", "Si12": "Si11 2.38, Si28 2.39, Si24 2.39", "Si145": "H149 1.47, Cl148 2.03, Cl147 2.06, Cl146 2.17", "Cl146": "Si145 2.17, Si11 2.39"}, "loewdin_charges_e": {"Si11": 0.26, "Si12": -0.18, "Si145": 0.99, "Cl146": -0.06, "mean of all atoms": 0.04}, "gap_eV": {"r²SCAN+rVV10": 0.33, "HSE06-D3(BJ)": 0.68}, "dipole_e_Å": -0.25}, {"state": "the path's end", "is": "a minimum", "energy_eV": -2.49, "lengths_Å": {"Si145–Si12": 2.33, "Cl146–Si11": 2.08, "Si145–Cl146": 3.97}, "stiff_vibrations_per_cm": [2240], "bonded_neighbours_Å": {"Si11": "Cl146 2.08, Si23 2.39, Si27 2.39, Si12 2.42", "Si12": "Si145 2.33, Si28 2.38, Si24 2.38, Si11 2.42", "Si145": "H149 1.48, Cl147 2.05, Cl148 2.07, Si12 2.33", "Cl146": "Si11 2.08"}, "loewdin_charges_e": {"Si11": 0.37, "Si12": -0.01, "Si145": 0.81, "Cl146": -0.23, "mean of all atoms": 0.04}, "gap_eV": {"r²SCAN+rVV10": 0.34, "HSE06-D3(BJ)": 0.69}, "dipole_e_Å": -0.43}]}, "structures": {"about": "Positions in Å of the reacting groups and the atoms that hold them, with the vacuum along +z. The slab is periodic in its plane, so two bonded atoms may be printed a cell apart. The minima and saddles are r²SCAN+rVV10's.", "the path's start": "Si11 8.88 7.92 14.45; Si12 11.19 7.91 15.06; Si23 8.05 5.86 13.60; Si24 11.75 6.05 13.63; Si27 8.06 9.98 13.60; Si28 11.75 9.78 13.64; Si145 9.02 8.96 18.06; Cl146 7.70 7.92 16.81; Cl147 7.87 10.06 19.30; Cl148 10.08 7.59 19.10; H149 9.86 9.80 17.22", "the saddle": "Si11 8.82 7.92 14.49; Si12 11.15 7.92 14.97; Si23 8.05 5.85 13.61; Si24 11.76 6.03 13.62; Si27 8.05 9.99 13.60; Si28 11.76 9.80 13.62; Si145 10.09 8.58 17.75; Cl146 8.23 7.98 16.81; Cl147 9.24 9.31 19.48; Cl148 11.17 6.99 18.38; H149 10.68 9.77 17.13", "the path's end": "Si11 8.63 7.91 14.74; Si12 11.05 7.91 14.74; Si23 8.05 5.89 13.61; Si24 11.76 5.97 13.57; Si27 8.05 9.94 13.61; Si28 11.77 9.86 13.58; Si145 11.96 7.76 16.88; Cl146 8.00 7.91 16.72; Cl147 11.56 5.90 17.65; Cl148 14.00 7.97 16.68; H149 11.52 8.76 17.88"}, "notes_on_the_results": {"doubts": ["One of the potential's lowest adsorbed complexes reacted as DFT relaxed it, by this step or another, so there may be a way with no barrier, or a deeper well before the saddle."]}, "run_times": ["relaxations with the learned potential PET-MAD and D3(BJ) (144 atoms): 67 s on 8 vCPUs (AMD EPYC).", "r²SCAN+rVV10 relaxation in our DFT code, with the learned potential PET-MAD choosing the steps, 13 runs (144 to 149 atoms): 81 to 859 s each on 16 vCPUs (AMD EPYC, Intel Xeon, Intel Xeon Platinum 8259CL, Intel Xeon Platinum 8488C).", "r²SCAN+rVV10 single point in our DFT code, with a search for lower electronic states, 16 runs (144 to 149 atoms): 182 to 885 s each on 16 vCPUs (AMD EPYC, Intel Xeon, Intel Xeon 6975P-C).", "search for the step's paths with the learned potential PET-MAD and D3(BJ) (149 atoms): 3,974 s on 16 vCPUs (AMD EPYC).", "r²SCAN+rVV10 relaxation of a molecule in our DFT code, with the learned potential PET-MAD choosing the steps (5 atoms): 15 s on 8 vCPUs (AMD EPYC).", "r²SCAN+rVV10 single point of a molecule in our DFT code, with a search for lower electronic states (5 atoms): 18 s on 8 vCPUs (AMD EPYC).", "r²SCAN+rVV10 search for saddles and their ends in our DFT code, with the learned potential PET-MAD choosing the steps (149 atoms): 2,023 s on 16 vCPUs (AMD EPYC).", "rev-vdW-DF2 single point of a molecule in our DFT code, with a search for lower electronic states (5 atoms): 12 s on 8 vCPUs (AMD EPYC).", "RPBE single point of a molecule in our DFT code, with a search for lower electronic states (5 atoms): 7 s on 8 vCPUs (AMD EPYC).", "HSE06-D3(BJ) single point of a molecule in our DFT code, with a search for lower electronic states (5 atoms): 16 s on 8 vCPUs (AMD EPYC).", "rev-vdW-DF2 single point in our DFT code, with a search for lower electronic states (144 atoms): 142 s on 16 vCPUs (AMD EPYC).", "RPBE single point in our DFT code, with a search for lower electronic states (144 atoms): 128 s on 16 vCPUs (AMD EPYC).", "HSE06-D3(BJ) single point in our DFT code, with a search for lower electronic states (144 atoms): 27 s on one H200.", "rev-vdW-DF2 single points on 3 structures in our DFT code, with a search for lower electronic states (149 atoms): 359 s on 16 vCPUs (AMD EPYC).", "RPBE single points on 3 structures in our DFT code, with a search for lower electronic states (149 atoms): 295 s on 16 vCPUs (AMD EPYC).", "HSE06-D3(BJ) single points on 3 structures in our DFT code, with a search for lower electronic states (149 atoms): 80 s on one H200.", "r²SCAN+rVV10 force constants by finite differences in our DFT code, 4 runs (144 to 149 atoms): 516 to 1,621 s each on 16 vCPUs (AMD EPYC, Intel Xeon).", "r²SCAN+rVV10 force constants by finite differences in our DFT code (5 atoms): 65 s on 8 vCPUs (AMD EPYC).", "search for the lowest product with the learned potential PET-MAD and D3(BJ) (149 atoms): 403 s on 16 vCPUs (Intel Xeon)."]}